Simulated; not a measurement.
{"formula": "Sc2VO5", "space_group": "Pna2_1", "property": "relaxed structure and formation energy", "method": {"name": "r²SCAN+U (U = 1 eV on V)", "program": "dft", "known_error": "On oxides and halides with a U in our tests, it missed measured formation enthalpies by 0.03 eV per atom and volumes by 1% on average. Its competing phases and elements may have used any of our builds. Put on one zero, their energies agreed within 0.13 meV per atom in nine of ten, but about one magnetic run in fifty ended in another state."}, "notes": ["A learned potential took the relaxation's first steps, and DFT finished it. No distortion of lower symmetry was looked for, except any that an order of spins or orbitals brings, so the crystal may be unstable against one.", "The hull is built from a list of measured and predicted phases of these elements, in the same method. Most of those were relaxed by a learned potential and then loosely by DFT, which in a few left the potential's cell as it was.", "The energies of the metals with a U, and of O₂, F₂ and Cl₂, each have a shift that is fitted to measured formation enthalpies.", "A label such as Sc1 counts that element's sites, in the structure's order.", "The formation energy is relative to hcp Sc (ferromagnetic in r²SCAN, unlike the real metal; the moments lower that metal by about 40 meV per Sc atom), V's fitted energy and O₂'s fitted energy.", "In our tests on six oxides and oxyhalides of Ti or V with one d electron, the gap in r²SCAN with a U was 0.1 to 0.7 eV too narrow in three, but about 0.8 too wide in the three whose measured gaps are only 0.1 to 0.2 eV.", "r²SCAN+U can choose the wrong magnetic order, or give one to a crystal that really has none.", "A U can give moments to a compound with one d electron that really has none, as it does the metal SrVO₃, and VO₂, whose ions really pair.", "With a U, an order of the d orbitals can distort a crystal far more than it really does."], "caution": "Some of these results are doubtful; see the notes after them.", "values": {"formation_energy_eV_per_atom": -3.365, "energy_above_hull_meV_per_atom": 32, "band_gap_eV": 0.85, "gap_is_direct": false, "least_direct_gap_eV": 1.12, "density_g_per_cm3": 4.16, "volume_Å3_per_atom": 11.01, "magnetic_order": "ferromagnetic", "kind_of_order_is_decided_in_this_method": false, "net_moment_μB_per_formula_unit": 1.0, "dimensions_of_bonding": 3, "is_polar": true, "nearest_neighbours_Å": {"V–O": 1.73, "Sc–O": 2.02}, "neighbours": {"Sc1": "7 O at 2.12 to 2.37 Å [1 more O at 3.17 Å]", "Sc2": "6 O at 2.02 to 2.28 Å [ScO₆ octahedron, uneven bonds, angles 76 to 109°]", "V": "6 O at 1.73 to 2.24 Å [VO₆ octahedron, uneven bonds, angles 72 to 111°]", "O1": "3 V (1 at 1.73, 1 at 1.85 and 1 at 2.24 Å, the nearest two 146° apart)", "O2": "4 Sc (1 at 2.02, 1 at 2.03 and 2 at 2.17 Å)", "O3": "1 V at 2.02 Å and 3 Sc (1 at 2.09, 1 at 2.10 and 1 at 2.37 Å)", "O4 and O5": "1 V at 1.81 to 1.99 Å and 3 Sc at 2.12 to 2.32 Å"}, "shortest_distances_of_other_pairs_Å": {"Sc–V": 3.2, "V–V": 3.26, "Sc–Sc": 3.3}, "lowest_mixture_of_other_formulas": [{"formula": "Sc2O3", "space_group": "Ia-3", "share_of_atoms": 0.5, "formation_energy_eV_per_atom": -3.946, "structure_is_from": "the Materials Project"}, {"formula": "ScVO4", "space_group": "I4_1/amd", "share_of_atoms": 0.3, "formation_energy_eV_per_atom": -3.066, "structure_is_from": "the Materials Project"}, {"formula": "V3O5", "space_group": "P-1", "share_of_atoms": 0.2, "formation_energy_eV_per_atom": -2.519, "structure_is_from": "the Materials Project"}], "energy_above_that_mixture_meV_per_atom": 32}, "measured": ["Measured on Sc2VO5 (I-4): volume 11.08 Å³/atom (296 K, diffraction)."], "structure": {"cell": {"a": 7.054, "b": 14.578, "c": 3.425}, "sites": [["Sc", "4a", 0.0763, 0.0923, 0], ["Sc", "4a", 0.1493, 0.7333, 0.002], ["V", "4a", 0.1242, 0.4265, 0.0249], ["O", "4a", 0.0767, 0.4545, 0.5065], ["O", "4a", 0.0828, 0.1839, 0.4992], ["O", "4a", 0.1115, 0.6523, 0.5008], ["O", "4a", 0.1462, 0.0051, 0.5019], ["O", "4a", 0.2116, 0.8309, 0.4975]], "relaxed_in": "r²SCAN+U (U = 1 eV on V)", "before_relaxation": {"source": "a calculated one from the Alexandria database", "space_group": "Pnma", "cell": {"a": 7.124, "b": 3.487, "c": 14.684}, "sites": [["Sc", "4c", 0.0734, 0.25, 0.094], ["Sc", "4c", 0.1465, 0.25, 0.7324], ["V", "4c", 0.1253, 0.25, 0.4277], ["O", "4c", 0.2959, 0.25, 0.331], ["O", "4c", 0.3552, 0.25, 0.5058], ["O", "4c", 0.3896, 0.25, 0.152], ["O", "4c", 0.4145, 0.25, 0.6849], ["O", "4c", 0.4222, 0.25, 0.953]]}}, "notes_on_the_results": {"notes": ["The crystal's relaxation began in space group Pnma with 32 atoms in the primitive cell, and didn't keep that symmetry.", "Through its 7 O, Sc1 shares edges with 8 Sc and 1 V, and corners with 3 V. Through its 6 O, Sc2 shares edges with 6 Sc, and corners with 2 Sc (Sc–O–Sc 123°) and 4 V. Through its 6 O, V shares edges with 1 Sc and 2 V, and corners with 7 Sc and 2 V (V–O–V 146°).", "Another structure of this formula, one from the Materials Project in space group C2, lies 29 meV per atom below the crystal. That structure has a formation energy of −3.393 eV per atom and 11.0 Å³ per atom, and is listed with 40 atoms in its primitive cell. On its own mesh of k-points, that structure's gap is 0.2 eV in r²SCAN+U (a full calculation may find another magnetic order, and a gap that differs by about 1 eV).", "The magnetic order is undecided, since the lowest states are too close to rank with confidence.", "Occupations of the d shells' natural orbitals, out of 1 for each spin, with U = 1 eV on V: V, majority 0.96, 0.34, 0.31, 0.27, 0.23 and minority 0.30, 0.28, 0.20, 0.17, 0.12.", "The electrons with a U may settle in several states, and this is the lowest that a search found in this cell. The orbitals with a U have less symmetry than the starting structure, and the atoms were free to follow.", "The band gap is indirect, from a point near k = (0.5, 0.44, 0.36) to Γ. Both edges of the gap belong to the majority spin. The least direct gap within one spin lies at a point near k = (0.34, 0.01, 0). Here k is in the reciprocal axes of the conventional cell."]}, "run_times": {"relaxation_and_ground_state": ["The learned potential PET-OMat, first guess at the structure, which DFT may not use (32 atoms): 11 s on 4 vCPUs (AMD EPYC).", "r²SCAN+U single point, 7 runs (32 atoms): from 30 s (16 k-points, spin-polarised, light settings) to 67 s (30 k-points, spin-polarised) on 4 vCPUs (AMD EPYC), summing to 5.5 min.", "r²SCAN+U single point, 13 runs (spin-polarised): from 26 s (32 atoms, 56 k-points, light settings) to 1.8 min (64 atoms, 24 k-points, light settings) on 16 vCPUs, summing to 12 min.", "r²SCAN+U search for the lowest filling of the orbitals, 3 runs (32 atoms, 10 k-points, spin-polarised, light settings): 46 s to 7.4 min each on 4 vCPUs (AMD EPYC), summing to 9.3 min.", "r²SCAN+U relaxation, 6 runs (32 atoms, spin-polarised): from 44 s (56 k-points, 2 steps) to 3.6 min (108 k-points, 6 steps) on 16 vCPUs (AMD EPYC), summing to 9.8 min.", "r²SCAN+U single point with band energies, 3 runs (32 atoms, 108 k-points, spin-polarised): from 42 s (bands at 23 k-points) to 1.9 min (bands at 102 k-points) on 16 vCPUs (AMD EPYC), summing to 3.8 min.", "Together these used 7.7 vCPU-hours."]}}